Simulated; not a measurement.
{"formula": "Ca2RuCu3Ge4", "space_group": "P-4m2", "property": "Bader charges", "method": {"name": "r²SCAN, with Bader's analysis of the density", "program": "our DFT code", "known_error": "In our tests on over 100 crystals, our DFT code's and VASP's mean charges of an element differed by 0.01 e in the median, and by about 0.3 e at most, in perchlorates, where our DFT code's match a calculation with all the electrons."}, "notes": ["Sites are numbered by element in the order of the structure's list, and are given only where an element's atoms differ by 0.05 e or more.", "A Bader charge is not an oxidation state: in a salt it's usually smaller, and in an alloy it also counts how the atoms share the space.", "Our own script averages the atoms' charges, and gives any maximum of the density on a bond between two like atoms of a non-metal or metalloid to those atoms.", "Electrons between the atoms, as in an electride, count as an atom's unless the density has a maximum there."], "structure": {"cell": {"a": 4.097, "c": 10.312}, "sites": [["Ca", "2g", 0, 0.5, 0.2544], ["Ru", "1a", 0, 0, 0], ["Cu", "1b", 0.5, 0.5, 0], ["Cu", "2g", 0, 0.5, 0.6348], ["Ge", "1c", 0.5, 0.5, 0.5], ["Ge", "1d", 0, 0, 0.5], ["Ge", "2g", 0, 0.5, 0.8687]], "relaxed_in": "r²SCAN", "starting_structure": "a calculated one from the Alexandria database"}, "values": {"mean_charges_e": {"Ca": 1.41, "Ru": -0.55, "Cu": -0.27, "Ge": -0.36}, "charges_of_unlike_sites_e": {"Cu1": -0.09, "Cu2": -0.36, "Ge1": -0.32, "Ge2": -0.33, "Ge3": -0.4}, "mean_basin_volumes_Å3": {"Ca": 13.4, "Ru": 20.4, "Cu": 15.5, "Ge": 19.8}}, "ground_state": {"method": "r²SCAN", "program": "our DFT code", "energy_above_hull_meV_per_atom": 59, "magnetic_order": "none"}, "run_times": {"this_property": ["Our DFT code, r²SCAN single point with Bader charges (10 atoms, 486 k-points): 57 s on 4 vCPUs (AMD EPYC)."]}}